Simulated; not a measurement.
{"formula": "YAuS2", "space_group": "R-3m", "property": "Mössbauer parameters", "of": {"nucleus": "197Au"}, "method": {"name": "r²SCAN+rVV10", "program": "dft", "known_error": "Those of linear gold(I) were 11 to 38% too small, and those of square-planar gold(III) up to 1.9 mm/s off, most of all where the measured one is near zero."}, "notes": ["Spin–orbit coupling is left out, which can move the gradients at and beside Au. In our tests it moved some heavy elements' by next to nothing, and Bi's in Bi₂Se₃ by over half.", "The remaining notes are on the crystal's structure and ground state.", "The gap in r²SCAN+rVV10 is typically 20 to 30% too narrow, by our tests.", "With spin–orbit coupling a gap in r²SCAN+rVV10 is usually too narrow, so it needn't be nearer the real one than the gap without."], "caution": "The crystal's structure or ground state is in some doubt; see the notes after the results.", "structure": {"cell": {"a": 4.06, "c": 22.081}, "sites": [["Y", "3a", 0, 0, 0], ["Au", "3b", 0, 0, 0.5], ["S", "6c", 0, 0, 0.3968]], "relaxed_in": "r²SCAN+rVV10", "starting_structure": "a calculated one from the Alexandria database"}, "values": {"sites": {"Au": {"isomer_shift_mm_per_s": null, "quadrupole_splitting_mm_per_s": -5.14, "Vzz_1e21_V_per_m2": -48.5, "asymmetry": 0, "Vzz_axis": "along c (towards a neighbouring S)"}}}, "ground_state": {"method": "r²SCAN+rVV10", "program": "dft", "energy_above_hull_meV_per_atom": 78, "magnetic_order": "none"}, "notes_on_the_results": {"notes": ["The parameters are for atoms at rest. Velocities are for the γ ray of 77.3 keV. The splitting has the sign of eQVzz, for the ground level's tabulated quadrupole moment Q of +547 mb (Stone, IAEA, INDC(NDS)-0833, 2021).", "At Au the isomer shift comes out as +1.49 mm/s.", "By Löwdin's projections in the DFT code, Au's d orbitals hold 9.70 electrons, and dxy + dx²−y² − (dxz + dyz)/2 − dz² is +0.25, with z along the axis of Vzz. These counts move charge from anions to cations, so they compare only between sites with like neighbours, and to about 0.03 electron. A positive imbalance makes Vzz more positive, but uneven p orbitals, which aren't counted, often outweigh it.", "The isomer shift is against a source in Pt, from the density at the nucleus by a straight line that is fitted to the measured shifts of 12 sites. It misses those by nearly a fifth of their range, so the shift isn't given as a value.", "The remaining notes are on the crystal's structure and ground state.", "Another structure of this formula, one built by analogy with a form of YCuS₂, in space group Pnma, lies 37 meV per atom below the crystal."]}, "run_times": {"this_property": ["r²SCAN+rVV10 single point with electric field gradients (4 atoms, 400 k-points): 8 s on 4 vCPUs (Intel Xeon).", "r²SCAN+rVV10 single point (4 atoms, 400 k-points): 8 s on 4 vCPUs (AMD EPYC).", "Together these used 64 vCPU-seconds."]}}